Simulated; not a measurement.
{"formula": "SrMg6Ag6", "space_group": "Immm", "property": "orbital make-up of the electronic states", "method": {"name": "r²SCAN, with Löwdin's projections of the states", "program": "our DFT code", "known_error": "In our tests on 61 crystals, our DFT code and VASP agreed within 0.05 eV on a centre and 1 point on a share nine times in ten, but another choice of orbitals often changes a share by 10 to 60% of itself, and typically moves a centre by 0.1 eV, or by 0.3 for an early metal's d and 0.7 for a metal's p."}, "notes": ["Our DFT code projects the states on free atoms' orbitals, made orthogonal by Löwdin's method, and our own script averages over energy, so counts and shares are approximate.", "A shell's centre is the mean energy of the middle 80% of its filled states, over all its element's atoms, and its marks are the means around their 10% and 90% points. Its count includes its share of the bonds, so a formally empty shell has one too.", "Energies are from the Fermi level, and states are counted down to −12 eV. A shell may have gaps between its marks, so its centre is a mean and needn't be a level. Weight in a distant band can pull a mark far out, and the centre too.", "Densities of states are of both spins, and are converged to about 5%, except beside narrow peaks and in dips. Those at the Fermi level are averaged over about 0.1 eV, so beside a steep edge they take in its tail.", "The empty d shell of Sr is projected on for the shares, and not for the counts.", "The d shell of Sr is wide enough to take in part of the neighbours' states, so its weight at the Fermi level can be too high."], "caution": "Some of these results are doubtful; see the notes after them.", "values": {"filled_shells": {"Ag 4d": {"electrons_per_atom": 9.9, "centre_eV": -5.13, "lower_mark_eV": -6.0, "upper_mark_eV": -4.2}}, "states_at_the_fermi_level_per_eV_per_atom": 0.42, "mean_states_per_eV_per_atom_in_ranges_from_the_fermi_level": {"−1.5 to 0 eV": 0.35, "−0.3 to 0 eV": 0.4, "0 to 0.3 eV": 0.41, "0 to 1.5 eV": 0.36}, "shares_at_the_fermi_level_percent": {"Sr 4d": 20, "Ag 4d": 4, "the rest": 76}, "states_at_the_fermi_level_per_eV_per_atom_of_its_element": {"Sr 4d": 1.09, "Ag 4d": 0.04}}, "structure": {"cell": {"a": 5.573, "b": 9.668, "c": 9.959}, "sites": [["Sr", "2a", 0, 0, 0], ["Mg", "4g", 0, 0.3463, 0], ["Mg", "4i", 0, 0, 0.3517], ["Mg", "4j", 0.5, 0, 0.2045], ["Ag", "4h", 0, 0.2749, 0.5], ["Ag", "8k", 0.25, 0.25, 0.25]], "relaxed_in": "r²SCAN", "starting_structure": "a calculated one from the Alexandria database"}, "ground_state": {"method": "r²SCAN", "program": "our DFT code", "energy_above_hull_meV_per_atom": 51, "magnetic_order": "none"}, "notes_on_the_results": {"notes": ["Within 1.5 eV of the Fermi level the density of states, per eV and atom and averaged over about 0.1 eV, is highest (0.46) at +0.35 eV. Within 1.5 eV of the Fermi level it is lowest (0.24) at +1.35 eV.", "The rest of the states lies in shells that aren't named, such as most elements' outer s, or in no orbital, as between the atoms. At the Fermi level it is so large that the named shells are a poor description. Most metals' empty p shells aren't projected on, so their neighbours' counts and shares take in part of that weight."]}, "run_times": {"this_property": ["Our DFT code, r²SCAN single point with density of states, 2 runs (13 atoms, 7×7×7 k-mesh, 14×14×14 k-mesh for the density of states): 1.9 to 2.5 min each on 16 vCPUs (Intel Xeon).", "Of these, the runs added for the analysis of the shells (methods run: r²SCAN) used 31 vCPU-minutes.", "Of these, the runs added for the analysis of the Fermi level (methods run: r²SCAN) used 39 vCPU-minutes.", "A calculation may also rest on runs that weren't added for it."]}}